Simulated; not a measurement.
{"formula": "CoIr5", "space_group": "P-62m", "property": "Bader charges", "method": {"name": "r²SCAN, with Bader's analysis of the density", "program": "our DFT code", "known_error": "In our tests on over 100 crystals, our DFT code's and VASP's mean charges of an element differed by 0.01 e in the median, and by about 0.3 e at most, in perchlorates, where our DFT code's match a calculation with all the electrons."}, "notes": ["A Bader charge is not an oxidation state: in a salt it's usually smaller, and in an alloy it also counts how the atoms share the space.", "Our own script averages the atoms' charges, and gives any maximum of the density on a bond between two like atoms of a non-metal or metalloid to those atoms.", "Electrons between the atoms, as in an electride, count as an atom's unless the density has a maximum there.", "The values leave out spin–orbit coupling.", "The remaining notes are on the crystal's structure and ground state.", "r²SCAN puts the magnetic metals Cr, Fe and Co too low in energy beside many of their compounds, so one that has been made can seem unstable, most of all where that element is among its competing phases.", "A non-collinear magnetic order, of which none was calculated, may be lower.", "r²SCAN can give a metal moments that are too large, or that the real one lacks, and can choose the wrong order."], "caution": "The crystal's structure or ground state is in some doubt; see the notes after the results.", "structure": {"cell": {"a": 4.688, "c": 4.347}, "sites": [["Co", "1a", 0, 0, 0], ["Ir", "2c", "1/3", "2/3", 0], ["Ir", "3g", 0.329, 0, 0.5]], "relaxed_in": "r²SCAN", "starting_structure": "a calculated one from the Alexandria database"}, "values": {"mean_charges_e": {"Co": 0.58, "Ir": -0.12}, "mean_basin_volumes_Å3": {"Co": 9.4, "Ir": 14.7}}, "ground_state": {"method": "r²SCAN", "program": "our DFT code", "energy_above_hull_meV_per_atom": 66, "magnetic_order": "antiferromagnetic"}, "notes_on_the_results": {"notes": ["The remaining notes are on the crystal's structure and ground state.", "Another structure of this formula, one from Alexandria in space group Cmmm, lies 51 meV per atom below the crystal."]}, "run_times": {"this_property": ["Our DFT code, r²SCAN single point with Bader charges (12 atoms, 540 k-points, spin-polarised): 69 s on 16 vCPUs (AMD EPYC)."]}}